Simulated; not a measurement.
{"formula": "La3Pt2Ga4", "space_group": "C2/m", "property": "electric field gradients and quadrupole couplings", "method": {"name": "r²SCAN", "program": "dft", "known_error": "These runs use's own PAW data, which differ from the ground state's."}, "notes": ["The gradients are for atoms at rest. Vzz is the tensor's principal value of largest size. A coupling is the size of eQVzz/h, for the isotope's tabulated quadrupole moment Q (Stone, IAEA, INDC(NDS)-0833, 2021). A site's number counts its element's sites in the structure's order.", "Spin–orbit coupling is left out, which can move the gradients at and beside Pt. In our tests it moved some heavy elements' by next to nothing, and Bi's in Bi₂Se₃ by over half.", "We haven't compared a gradient at Pt with measurement, so the known error doesn't cover it."], "caution": "Some of these results are doubtful; see the notes after them.", "values": {"sites": {"La1": {"Vzz_1e21_V_per_m2": -10.1, "asymmetry": 0.43, "isotope": "139La", "quadrupole_coupling_size_MHz": 50.4, "highest_NQR_line_MHz": 10.6}, "La2": {"Vzz_1e21_V_per_m2": 6.81, "asymmetry": 0.88, "isotope": "139La", "quadrupole_coupling_size_MHz": 33.9, "highest_NQR_line_MHz": 6.66}, "Pt": {"Vzz_1e21_V_per_m2": 53.2, "asymmetry": 0.09, "Vzz_axis": "at 90° to its shortest bond (to Ga)"}, "Ga1": {"Vzz_1e21_V_per_m2": 5.9, "asymmetry": 0.32, "isotope": "69Ga", "quadrupole_coupling_size_MHz": 24.4, "highest_NQR_line_MHz": 12.4}, "Ga2": {"Vzz_1e21_V_per_m2": 6.21, "asymmetry": 0.57, "isotope": "69Ga", "quadrupole_coupling_size_MHz": 25.7, "highest_NQR_line_MHz": 13.5}}}, "structure": {"cell": {"a": 11.264, "b": 4.432, "c": 8.72, "beta": 110.53}, "sites": [["La", "2a", 0, 0, 0], ["La", "4i", 0.321, 0, 0.3571], ["Pt", "4i", 0.3961, 0, 0.7294], ["Ga", "4i", 0.0196, 0, 0.3568], ["Ga", "4i", 0.2547, 0, 0.9158]], "relaxed_in": "r²SCAN", "starting_structure": "a calculated one from the Alexandria database"}, "ground_state": {"method": "r²SCAN", "program": "dft", "energy_above_hull_meV_per_atom": 12, "magnetic_order": "none"}, "notes_on_the_results": {"notes": ["By Löwdin's projections in the DFT code, Pt's d orbitals hold 8.98 electrons, and dxy + dx²−y² − (dxz + dyz)/2 − dz² is −0.06, with z along the axis of Vzz. These counts move charge from anions to cations, so they compare only between sites with like neighbours, and to about 0.03 electron. A positive imbalance makes Vzz more positive, but uneven p orbitals, which aren't counted, often outweigh it.", "The gradient at Pt is what is left of large parts that cancel.", "At La1, La2, Ga1 and Ga2, a coarser mesh of k-points may change the gradient by up to a quarter, or by 0.04 × 10²¹ V/m² where it is small.", "Where the asymmetry is near 1, Vzz's sign and axis say little."]}, "run_times": {"this_property": ["r²SCAN single point with electric field gradients (9 atoms, 2,304 k-points): 91 s on 16 vCPUs (Intel Xeon).", "r²SCAN single point with electric field gradients on a coarser k-mesh as a check (9 atoms, 972 k-points): 50 s on 4 vCPUs (Intel Xeon).", "r²SCAN single point (9 atoms, 480 k-points): 19 s on 16 vCPUs (AMD EPYC).", "Together these used 33 vCPU-minutes."]}}